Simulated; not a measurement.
{"formula": "La4Ni3Rh", "space_group": "Pmm2", "property": "orbital make-up of the electronic states", "method": {"name": "r²SCAN, with Löwdin's projections of the states", "program": "our DFT code", "known_error": "In our tests on 61 crystals, our DFT code and VASP agreed within 0.05 eV on a centre and 1 point on a share nine times in ten, but another choice of orbitals often changes a share by 10 to 60% of itself, and typically moves a centre by 0.1 eV, or by 0.3 for an early metal's d and 0.7 for a metal's p."}, "notes": ["Our DFT code projects the states on free atoms' orbitals, made orthogonal by Löwdin's method, and our own script averages over energy, so counts and shares are approximate.", "A shell's centre is the mean energy of the middle 80% of its filled states, over all its element's atoms, and its marks are the means around their 10% and 90% points. Its count includes its share of the bonds, so a formally empty shell has one too.", "Energies are from the Fermi level, and states are counted down to −12 eV, or −17 for La 5d. A shell may have gaps between its marks, so its centre is a mean and needn't be a level. Weight in a distant band can pull a mark far out, and the centre too.", "Densities of states are of both spins, and are converged to about 5%, except beside narrow peaks and in dips. Those at the Fermi level are averaged over about 0.1 eV, so beside a steep edge they take in its tail.", "The rest of the states lies in shells that aren't named, such as most elements' outer s, or in no orbital, as between the atoms. Most metals' empty p shells aren't projected on, so their neighbours' counts and shares take in part of that weight.", "The d shell of La is wide enough to take in part of the neighbours' states, so its weight in the filled states and at the Fermi level can be too high.", "The f shell of La is empty in the free atom, so its count is mixed in from other states, and its weight in the filled states and at the Fermi level depends much on the projection."], "values": {"filled_shells": {"La 5d": {"electrons_per_atom": 2.3, "centre_eV": -2.06, "lower_mark_eV": -3.6, "upper_mark_eV": -0.3}, "La 4f": {"electrons_per_atom": 0.2, "centre_eV": -1.67, "lower_mark_eV": -2.9, "upper_mark_eV": -0.3}, "Ni 3d": {"electrons_per_atom": 8.9, "centre_eV": -1.76, "lower_mark_eV": -2.6, "upper_mark_eV": -1.1}, "Rh 4d": {"electrons_per_atom": 8.4, "centre_eV": -2.42, "lower_mark_eV": -3.3, "upper_mark_eV": -1.3}}, "states_at_the_fermi_level_per_eV_per_atom": 0.7, "mean_states_per_eV_per_atom_in_ranges_from_the_fermi_level": {"−1.5 to 0 eV": 1.27, "−0.3 to 0 eV": 0.69, "0 to 0.3 eV": 0.77, "0 to 1.5 eV": 0.99}, "shares_at_the_fermi_level_percent": {"La 5d": 56, "Ni 3d": 15, "La 4f": 5, "Rh 4d": 4, "the rest": 20}, "states_at_the_fermi_level_per_eV_per_atom_of_its_element": {"La 5d": 0.78, "La 4f": 0.073, "Ni 3d": 0.29, "Rh 4d": 0.21}}, "structure": {"cell": {"a": 3.87, "b": 4.323, "c": 10.983}, "sites": [["La", "1a", 0, 0, 0], ["La", "1b", 0, 0.5, 0.2687], ["La", "1c", 0.5, 0, 0.5021], ["La", "1d", 0.5, 0.5, 0.7697], ["Ni", "1a", 0, 0, 0.7044], ["Ni", "1b", 0, 0.5, 0.5651], ["Ni", "1c", 0.5, 0, 0.2191], ["Rh", "1d", 0.5, 0.5, 0.0483]], "relaxed_in": "r²SCAN", "starting_structure": "a calculated one from the Alexandria database"}, "ground_state": {"method": "r²SCAN", "program": "our DFT code", "energy_above_hull_meV_per_atom": 6, "magnetic_order": "none"}, "notes_on_the_results": {"notes": ["Within 1.5 eV of the Fermi level the density of states, per eV and atom and averaged over about 0.1 eV, is highest (3.79) at the lower end of that range. Within 1.5 eV of the Fermi level it is lowest (0.28) at −0.65 eV."]}, "run_times": {"this_property": ["Our DFT code, r²SCAN single point with density of states (8 atoms, 288 k-points, 1,530-point k-mesh for the density of states): 49 s on 16 vCPUs (AMD EPYC)."]}}